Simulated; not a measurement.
{"formula": "La4GaAsSe2", "space_group": "P2/m", "property": "orbital make-up of the electronic states", "method": {"name": "r²SCAN+rVV10, with Löwdin's projections of the states", "program": "our DFT code", "known_error": "In our tests on 61 crystals, our DFT code and VASP agreed within 0.05 eV on a centre and 1 point on a share nine times in ten, but another choice of orbitals often changes a share by 10 to 60% of itself, and typically moves a centre by 0.1 eV, or by 0.3 for an early metal's d and 0.7 for a metal's p."}, "notes": ["Our DFT code projects the states on free atoms' orbitals, made orthogonal by Löwdin's method, and our own script averages over energy, so counts and shares are approximate.", "A shell's centre is the mean energy of the middle 80% of its filled states, over all its element's atoms, and its marks are the means around their 10% and 90% points. Its count includes its share of the bonds, so a formally empty shell has one too.", "Energies are from the Fermi level, and states are counted down to −12 eV, or −17 for La 5d, Ga 4s, Ga 4p, As 4s, As 4p and Se 4p. A shell may have gaps between its marks, so its centre is a mean and needn't be a level. Weight in a distant band can pull a mark far out, and the centre too.", "Densities of states are of both spins, and are converged to about 5%, except beside narrow peaks and in dips. Those at the Fermi level are averaged over about 0.1 eV, so beside a steep edge they take in its tail.", "The rest of the states lies in shells that aren't named, such as most elements' outer s, or in no orbital, as between the atoms. Most metals' empty p shells aren't projected on, so their neighbours' counts and shares take in part of that weight.", "The d shell of La is wide enough to take in part of the neighbours' states, so its weight in the filled states and at the Fermi level can be too high.", "The f shell of La is empty in the free atom, so its count is mixed in from other states, and its weight in the filled states and at the Fermi level depends much on the projection.", "These states are calculated without spin–orbit coupling, which would split Se 4p."], "structure": {"cell": {"a": 7.596, "b": 4.293, "c": 7.608, "beta": 108.85}, "sites": [["La", "2m", 0.2413, 0, 0.7468], ["La", "2n", 0.2469, 0.5, 0.2509], ["Ga", "1a", 0, 0, 0], ["As", "1f", 0, 0.5, 0.5], ["Se", "1e", 0.5, 0.5, 0], ["Se", "1g", 0.5, 0, 0.5]], "relaxed_in": "r²SCAN+rVV10", "starting_structure": "a calculated one from the Alexandria database"}, "values": {"filled_shells": {"La 5d": {"electrons_per_atom": 2.0, "centre_eV": null, "lower_mark_eV": null, "upper_mark_eV": -0.4}, "La 4f": {"electrons_per_atom": 0.1, "centre_eV": -1.95, "lower_mark_eV": -4.2, "upper_mark_eV": -0.2}, "Ga 4s": {"electrons_per_atom": 1.2, "centre_eV": -5.4, "lower_mark_eV": -5.7, "upper_mark_eV": -3.9}, "Ga 4p": {"electrons_per_atom": 2.2, "centre_eV": -0.58, "lower_mark_eV": -1.7, "upper_mark_eV": -0.2}, "As 4s": {"electrons_per_atom": 1.5, "centre_eV": -10.24, "lower_mark_eV": -10.3, "upper_mark_eV": -10.2}, "As 4p": {"electrons_per_atom": 3.8, "centre_eV": -2.25, "lower_mark_eV": -2.9, "upper_mark_eV": -1.8}, "Se 4p": {"electrons_per_atom": 4.5, "centre_eV": -3.87, "lower_mark_eV": -4.4, "upper_mark_eV": -3.2}}, "states_at_the_fermi_level_per_eV_per_atom": 0.29, "mean_states_per_eV_per_atom_in_ranges_from_the_fermi_level": {"−1.5 to 0 eV": 0.5, "−0.3 to 0 eV": 0.42, "0 to 0.3 eV": 0.28, "0 to 1.5 eV": 0.59}, "shares_at_the_fermi_level_percent": {"La 5d": 58, "Ga 4p": 25, "La 4f": 8, "Se 4p": 4, "As 4p": 2, "the rest": 4}, "states_at_the_fermi_level_per_eV_per_atom_of_its_element": {"La 5d": 0.33, "La 4f": 0.046, "Ga 4s": 0.001, "Ga 4p": 0.57, "As 4s": 0.001, "As 4p": 0.046, "Se 4p": 0.044}}, "ground_state": {"method": "r²SCAN+rVV10", "program": "our DFT code", "energy_above_hull_meV_per_atom": 59, "magnetic_order": "none"}, "notes_on_the_results": {"notes": ["Part of La 5d lies far down, among the s bands, which pull its lower mark down to −7.4 eV, and can pull its centre too, which comes out at −2.38 eV, so neither is given as a value.", "Within 1.5 eV of the Fermi level the density of states, per eV and atom and averaged over about 0.1 eV, is highest (1.21) at −0.60 eV. It stays above half of that from −0.83 to −0.23 eV. Unaveraged, it is under 0.002, as in a gap or a very light band, from about −1.48 to −1.08 eV."]}, "run_times": {"this_property": ["Our DFT code, r²SCAN+rVV10 single point with density of states (8 atoms, 200 k-points, 1,215-point k-mesh for the density of states): 42 s on 16 vCPUs (AMD EPYC)."]}}